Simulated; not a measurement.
{"title": "H₂O breaking the C–C dimer bond of (*C)₂(*CH)CH, on diamond(100)-(2×1), with one H on each dimer atom", "sort": "cleavage of a dimer bond", "process": "chemical etching, by neutral molecules or atoms in a vacuum, with no ions, light or solvent", "equation": "(*C)₂(*CH)CH + H₂O(g) → (*C)₂CH(OH) + *CH₂", "notation": "A star marks an atom that is bound to the rest of the solid, a dot a dangling bond, and (g) one molecule or atom in the gas.", "surface": "diamond(100)-(2×1), with one H on each dimer atom.", "molecules": ["H₂O, water"], "series": [{"series": "A molecule breaks one of a surface atom's bonds (the proton's relay: none; the surface: diamond(100)-(2×1), with one H on each dimer atom; the site: 1; the bond: to *CH (a dimer bond); the atom's end groups: H; the atom's bonds to the solid: 3)", "what_changes": "the etchant", "here": "H₂O"}, {"series": "A molecule breaks one of a surface atom's bonds (the etchant: H₂O; the proton's relay: none; the surface: diamond(100)-(2×1), with one H on each dimer atom; the site: 1; the atom's end groups: H; the atom's bonds to the solid: 3; the kind of bond: one to the solid)", "what_changes": "the bond", "here": "to *CH (a dimer bond)"}, {"series": "A molecule breaks one of a surface atom's bonds (the etchant: H₂O; the proton's relay: none; the atom's end groups: H; the atom's bonds to the solid: 3; the kind of bond: one to the solid)", "what_changes": "the surface and its site, and where an atom has unlike bonds the one that breaks", "here": "diamond(100)-(2×1), with one H on each dimer atom; site 1; (*C)₂(*CH)CH; bond to *CH (a dimer bond)"}], "method": {"slab": "The slab was cut from the bulk crystal, with 8 atomic layers and a back of H-ended dimers. The lowest 3 layers and their H are held. For this record DFT relaxed all but the 64 held atoms of the slab's 160 (C₁₂₈H₃₂), in a periodic cell of 10.06 by 10.06 Å at 90° (1.01 nm²) that is 25 Å high. The cell's sides and the held atoms' places were set beforehand, with our DFT code, another plane-wave PAW code.", "dft": "Plane-wave PAW DFT in VASP 6.6.1, with a cutoff of 500 eV, a 2×2 mesh of k-points shifted from Γ by 0.5 and 0.5 of a step, Gaussian smearing of 0.01 eV and a dipole correction. Each gas is one molecule in a box, at the same cutoff. The PAW datasets are VASP's C_GW_new, H_GW and O_GW_new, whose projectors are applied in real space on slabs. Structures were converged on r²SCAN+rVV10's own forces, to 0.03 eV/Å unless a doubt says otherwise, by our optimiser, in which a learned potential only chooses the next point. Each energy is then a single point from a fresh start, with its total moment held at a whole number. Where a closed shell on a slab had orbitals that polarise easily, or a narrow gap, a start with opposed moments was tried too, and a triplet if that won, if the gap was narrow or, in r²SCAN+rVV10, if one atom had filled and empty levels close together. A molecule with a small gap was tried at other total moments. Other methods began from r²SCAN+rVV10's moments, and on a slab kept an open shell's total. The lowest state is given, and that search can miss a lower one. The values in HSE06-D3(BJ), rev-vdW-DF2 and RPBE are such single points on r²SCAN+rVV10's structures, and not those methods' own minima or saddles. RPBE has no dispersion term, so can put a state that dispersion binds, as it does a large adsorbed molecule, far too high. Short launches in RPBE start each run, seed its spins, and print the charges of r²SCAN+rVV10's orbitals, which they then hold still. Their energies and forces, of which VASP can warn, aren't used. HSE06's exact exchange is on VASP's coarser grid (PRECFOCK = Fast), which by an estimate puts about 1% of such cases off by 0.02 to 0.05 eV, or over 10% of a small value.", "search": "Paths were searched with the potential PET-MAD (PET-MAD-S 1.6, learned from r²SCAN without spin), with D3(BJ) added. From 1 choice of reacting atoms it relaxed 80 poses with the bonds half made, tried to climb from 16 of them to saddles, and drove the bonds from 26 other starts, and found 0 paths. One of the lowest paths was then tried in DFT. Each saddle has a negative curvature in DFT, and was followed down on both sides. A lower path, or another reaction altogether, may exist. Any barrier between the gas and the path's start wasn't searched for in DFT. Beside those counts, a second search from 30 new starts, with another learned potential, offered DFT one further path. The path that is given came from it. The lowest product was also sought by a second search, from new starts.", "clusters": "A value “on a cluster” is the slab's in HSE06-D3(BJ), plus the named method's less HSE06-D3(BJ)'s on C9H16O, which is cut from each structure around the reacting atoms, with H on its 12 cut bonds. A gas is its own cluster. Those runs are PySCF's, all-electron and scalar-relativistic (X2C), with density fitting and no counterpoise correction. The functionals are in x2c-TZVPPall with added diffuse functions, and the VV10 and rVV10 terms are evaluated on densities that were converged without them. CCSD(T) is on restricted Hartree–Fock orbitals in x2c-TZVPPall, with a frozen core, and without the empty natural orbitals that MP2 and HSE06 hardly fill. MP2 adds those orbitals and the step to x2c-QZVPPall with diffuse functions, without extrapolating. Whatever the cluster leaves out, such as most of a molecule's binding by dispersion, stays the hybrid's. As a test of the cut, the change from r²SCAN+rVV10 to HSE06-D3(BJ) in the barrier differs by 0.02 eV between cluster and slab, or 1% of that value. In six steps of deposition, ωB97M-V's values on a cluster lay a mean 0.07 eV (6%) from its values on the whole slab in our DFT code, mostly binding more, and 0.19 eV (25%) for one adsorption.", "zero_point_terms": "They are harmonic, from the vibrations of 11 atoms at and around the reacting bonds, with all the others held. DFT's are from central differences of 0.03 Å, which soften the turning of an X–H, so that a free H₂'s or HF's reads up to about 200i cm⁻¹. "}, "known_errors": ["Where 17 saddles from the same search were set against experiments, mostly for small molecules on silicon and metals, r²SCAN+rVV10's energy from the gas was off by 0.38 eV on average (70% of their mean size), and too low in 16. Against seven measured activation energies of eliminations from silanes, halodisilanes and germanes in the gas, r²SCAN+rVV10 with zero-point terms was off by 0.18 eV on average (8%), and missed our mark on the changes between like reactions (0.28 eV off, or about 100% of their mean size). On those molecules ωB97M-V (7%) and CCSD(T) (5%) met our marks. The highest step of one atom's removal didn't predict the measured activation energies of eight whole etches of Si and SiO₂, and missed our mark. Three of those, all by halogens or their atoms, had a stage for which no path to a stable product was found, and the other five were off by 0.8 eV on average (about 80%). These checks, and any counts of repeated searches, are from calculations in our DFT code, another code. The quickest 26 of 28 steps that were searched afresh in both codes had the same sort of outcome, though in one a search found only a part of the path. Their r²SCAN+rVV10 barriers and other energies differed by a mean 0.018 eV (under 2%), and by at most 0.05 eV but for two reaction energies (0.13 and 0.28 eV), whose searches probably found different products. The other 2 weren't compared.", "In a random 44 steps with a whole barrier, a harder search from another seed moved that by a mean 0.04 eV (3%), and lowered no highest saddle by over 0.05 eV, but in two it found only a barrier 0.3 or 0.5 eV (5 or 48%) higher. Of eight with a partial or stray path, it lowered one by 1.05 eV (75% of those barriers' mean). Of 11 with no barrier, it gave a saddle in one. ", "Energies are electronic ones, extrapolated to no smearing, with no zero-point, thermal or entropy terms and no spin–orbit coupling. They hold for this slab and coverage, and the slab's size wasn't varied for this case."], "doubts": ["Some of these results are doubtful; see the notes after them."], "reacting_bonds": {"mechanism_searched": "The reacting C atom gains OH, and the C atom from which it parts gains H.", "site_and_mechanism": "directly", "bonds_to_form": ["C113–O161", "C116–H162"], "bonds_to_break": ["O161–H162", "C113–C116"]}, "outcome": "One saddle was found on the path.", "values": [{"quantity": "barrier", "definition": "The energy of the saddle less that of the path's start.", "eV": {"r²SCAN+rVV10": 3.48, "CCSD(T) on a cluster": null, "HSE06-D3(BJ)": 3.83, "rev-vdW-DF2": 3.32, "RPBE": 3.61, "ωB97M-V on a cluster": 3.97}, "agreement": "The slab's 3 methods with dispersion span 0.51 eV, or 15% of r²SCAN+rVV10's value.", "zero_point_term_to_add_eV": {"r²SCAN+rVV10": -0.11}}, {"quantity": "saddle's energy from the gas", "definition": "The energy of the saddle less that of the reactants apart. It's negative where the saddle lies below the gas's level.", "eV": {"r²SCAN+rVV10": 3.32, "CCSD(T) on a cluster": null, "HSE06-D3(BJ)": 3.71, "rev-vdW-DF2": 3.2, "RPBE": 3.67, "ωB97M-V on a cluster": 3.85}, "agreement": "The slab's 3 methods with dispersion agree on the sign, and span 0.51 eV, or 15% of r²SCAN+rVV10's value. RPBE, without dispersion, has the same sign as r²SCAN+rVV10.", "zero_point_term_to_add_eV": {"r²SCAN+rVV10": -0.09}}, {"quantity": "reverse barrier", "definition": "The energy of the saddle less that of the path's end.", "eV": {"r²SCAN+rVV10": 1.72, "CCSD(T) on a cluster": null, "HSE06-D3(BJ)": 2.02, "rev-vdW-DF2": 1.51, "RPBE": 1.29, "ωB97M-V on a cluster": 2.17}, "agreement": "The slab's 3 methods with dispersion span 0.51 eV, or 30% of r²SCAN+rVV10's value.", "zero_point_term_to_add_eV": {"r²SCAN+rVV10": -0.31}}, {"quantity": "largest rise", "definition": "Each method's own largest rise from one state to a later one, between the reactants and the products, among the states that it calculated. In r²SCAN+rVV10 it's from the path's start to the saddle.", "eV": {"r²SCAN+rVV10": 3.48, "CCSD(T) on a cluster": null, "HSE06-D3(BJ)": 3.83, "rev-vdW-DF2": 3.32, "RPBE": 3.67, "ωB97M-V on a cluster": 3.97}, "agreement": "The slab's 3 methods with dispersion span 0.51 eV, or 15% of r²SCAN+rVV10's value.", "zero_point_term_to_add_eV": {"r²SCAN+rVV10": -0.11}}, {"quantity": "adsorption energy", "definition": "The energy of the path's start less that of the reactants apart. It's negative where the gas binds, before it reacts. Only places near the reacting sites were searched.", "eV": {"r²SCAN+rVV10": -0.15, "CCSD(T) on a cluster": -0.11, "HSE06-D3(BJ)": -0.12, "rev-vdW-DF2": -0.12, "RPBE": 0.06, "ωB97M-V on a cluster": -0.12}, "agreement": "The slab's 3 methods with dispersion agree on the sign, and span 0.03 eV, or 20% of r²SCAN+rVV10's value. RPBE, without dispersion, has the opposite sign to r²SCAN+rVV10.", "zero_point_term_to_add_eV": {"r²SCAN+rVV10": 0.02}}, {"quantity": "reaction energy", "definition": "The energy of the path's end less that of the reactants apart. It's negative where the step releases energy. The product is the minimum in which this path ends, and may not be the lowest.", "eV": {"r²SCAN+rVV10": 1.6, "CCSD(T) on a cluster": 1.73, "HSE06-D3(BJ)": 1.68, "rev-vdW-DF2": 1.69, "RPBE": 2.38, "ωB97M-V on a cluster": 1.68}, "agreement": "The slab's 3 methods with dispersion agree on the sign, and span 0.09 eV, or 6% of r²SCAN+rVV10's value. RPBE, without dispersion, has the same sign as r²SCAN+rVV10.", "zero_point_term_to_add_eV": {"r²SCAN+rVV10": 0.21}}], "rate_constants": {"about": "log₁₀ of rates in s⁻¹ over one saddle at one site, by harmonic transition-state theory. Each takes its method's energies, and r²SCAN+rVV10's quantum vibrations of the atoms that the zero-point terms cover, with those under 50 cm⁻¹ raised to that. The spread is that of the methods with dispersion. It isn't the whole error, since tunnelling, other paths, anharmonic motion and the other atoms' entropy are left out. None is given where a barrier is too low for the theory, or from a molecule that the method binds by under 3kT. They haven't been checked against measurements, and aren't rates of growth or etching.", "tables": [{"of": "From the gas over the saddle. It's for a free site and an ideal gas at 1 Torr, and holds while adsorbed molecules mostly desorb again. None is given where they would mostly fill the site.", "rates": [{"celsius": 25, "log10_per_second": {"r²SCAN+rVV10": -51.3, "HSE06-D3(BJ)": -57.7, "rev-vdW-DF2": -49.2, "RPBE": -57.1, "ωB97M-V on a cluster": -60.2}, "spread_in_decades": 11.0}, {"celsius": 250, "log10_per_second": {"r²SCAN+rVV10": -27.5, "HSE06-D3(BJ)": -31.2, "rev-vdW-DF2": -26.3, "RPBE": -30.8, "ωB97M-V on a cluster": -32.6}, "spread_in_decades": 6.3}, {"celsius": 600, "log10_per_second": {"r²SCAN+rVV10": -14.6, "HSE06-D3(BJ)": -16.9, "rev-vdW-DF2": -13.9, "RPBE": -16.6, "ωB97M-V on a cluster": -17.7}, "spread_in_decades": 3.8}]}, {"of": "From the path's start over the saddle. The molecule can desorb instead, so this doesn't rank gases by how readily they react.", "rates": [{"celsius": 25, "log10_per_second": {"r²SCAN+rVV10": -45.4, "HSE06-D3(BJ)": -51.4, "rev-vdW-DF2": -42.8, "RPBE": null, "ωB97M-V on a cluster": -53.7}, "spread_in_decades": 10.9}]}, {"of": "Backwards from the path's end over the saddle.", "rates": [{"celsius": 25, "log10_per_second": {"r²SCAN+rVV10": -10.1, "HSE06-D3(BJ)": -15.2, "rev-vdW-DF2": -6.6, "RPBE": -2.7, "ωB97M-V on a cluster": -17.7}, "spread_in_decades": 11.1}, {"celsius": 250, "log10_per_second": {"r²SCAN+rVV10": 0.8, "HSE06-D3(BJ)": -2.1, "rev-vdW-DF2": 2.8, "RPBE": 5.0, "ωB97M-V on a cluster": -3.5}, "spread_in_decades": 6.3}, {"celsius": 600, "log10_per_second": {"r²SCAN+rVV10": 6.8, "HSE06-D3(BJ)": 5.0, "rev-vdW-DF2": 8.0, "RPBE": 9.3, "ωB97M-V on a cluster": 4.2}, "spread_in_decades": 3.8}]}]}, "notes": ["A separate search over sites and conformers found no product of this equation alone that lies more than 0.05 eV below this path's.", "The first search's path had its top at +3.33 eV from the reactants apart in r²SCAN+rVV10, and a saddle at which none of the step's bonds was clearly changing. So the search was repeated from another seed. That gave no path, so this record gives the first.", "CCSD(T) on a cluster gave no energy for the saddle. Its T₁ diagnostic of 0.027 is too large for one reference to be trusted."], "states": {"about": "All of these are r²SCAN+rVV10's, unless a key names another method. An atom's number is its place in the cell, and a bonded neighbour is any atom within about 1.3 times the sum of the covalent radii, which at a saddle can be a mere contact. Energies count from the surface before the step, with any arriving gas far away. An imaginary wavenumber is from DFT's curvature along a direction that the optimiser's model gave, so its size is roughly a lower limit. Stiff vibrations are the harmonic ones above 1300 cm⁻¹, of the atoms around the reacting bonds alone. A slab's gap and edges are those of the whole thin slab at its k-points, surface states and underside included, so they aren't the material's own. Those points omit Γ, so they can overstate even the slab's gap, and serve only to compare states. Where a molecule has no bound empty level, its LUMO is a state of its box. The dipole is the whole cell's, and is positive where its positive end is on top. Bader's charges are from VASP's smooth valence density, in basins that critic2 found, and in tests lay up to 0.23 e from those of our DFT code (about 6% of Si's, and 10% of H's). ", "in_order": [{"state": "the surface before the step", "is": "a minimum", "lengths_Å": {"C113–C116": 1.62}, "stiff_vibrations_per_cm": [3018, 3030], "bonded_neighbours_Å": {"C113": "H145 1.10, C98 1.54, C102 1.54, C116 1.62", "C116": "H148 1.10, C97 1.54, C101 1.54, C113 1.62"}, "bader_charges_e": {"C113": 0.03, "C116": -0.02}, "gap_eV": {"r²SCAN+rVV10": 4.36, "HSE06-D3(BJ)": 4.62}, "band_edges_from_the_vacuum_eV": {"r²SCAN+rVV10": {"highest_filled": -4.66, "lowest_empty": -0.3}, "HSE06-D3(BJ)": {"highest_filled": -5.11, "lowest_empty": -0.49}}, "dipole_e_Å": 0.0}, {"state": "the arriving gas", "is": "a molecule of H₂O", "lengths_Å": {"O161–H162": 0.96}, "stiff_vibrations_per_cm": [1629, 3778, 3882], "bonded_neighbours_Å": {"O161": "H162 0.96, H163 0.96", "H162": "O161 0.96"}, "bader_charges_e": {"O161": -1.25, "H162": 0.62}, "homo_lumo_gap_eV": {"r²SCAN+rVV10": 7.19, "HSE06-D3(BJ)": 7.95}}, {"state": "the path's start", "is": "a minimum", "energy_eV": -0.15, "lengths_Å": {"C113–O161": 3.55, "C116–H162": 2.75, "O161–H162": 0.96, "C113–C116": 1.63}, "stiff_vibrations_per_cm": [1621, 2983, 3026, 3747, 3854], "bonded_neighbours_Å": {"C113": "H145 1.10, C98 1.54, C102 1.54, C116 1.63", "C116": "H148 1.10, C101 1.54, C97 1.54, C113 1.63", "O161": "H163 0.96, H162 0.96", "H162": "O161 0.96"}, "bader_charges_e": {"C113": 0.03, "C116": -0.01, "O161": -1.26, "H162": 0.62, "sum over the atoms from the gas": -0.01}, "gap_eV": {"r²SCAN+rVV10": 4.22, "HSE06-D3(BJ)": 4.51}, "dipole_e_Å": -0.05}, {"state": "the saddle", "is": "a saddle", "energy_eV": 3.32, "lengths_Å": {"C113–O161": 2.47, "C116–H162": 1.13, "O161–H162": 1.78, "C113–C116": 2.51}, "angles_deg": {"H162–O161–C113": 47, "C116–C113–O161": 70, "O161–H162–C116": 156, "C113–C116–H162": 41}, "imaginary_wavenumber_per_cm": 269, "stiff_vibrations_per_cm": [1356, 1369, 1398, 2439, 3092, 3184, 3748], "bonded_neighbours_Å": {"C113": "H145 1.08, C102 1.47, C98 1.47", "C116": "H148 1.09, H162 1.13, C97 1.51, C101 1.52", "O161": "H163 0.97", "H162": "C116 1.13"}, "bader_charges_e": {"C113": -0.11, "C116": -0.05, "O161": -1.21, "H162": 0.18, "sum over the atoms from the gas": -0.48}, "gap_eV": {"r²SCAN+rVV10": 1.48, "HSE06-D3(BJ)": 2.35}, "dipole_e_Å": -0.63}, {"state": "the path's end", "is": "a minimum", "energy_eV": 1.6, "lengths_Å": {"C113–O161": 1.45, "C116–H162": 1.07, "O161–H162": 1.68, "C113–C116": 2.72}, "stiff_vibrations_per_cm": [1321, 1543, 1563, 3209, 3282, 3430, 3750], "bonded_neighbours_Å": {"C113": "H145 1.06, O161 1.45, C98 1.54, C102 1.55", "C116": "H162 1.07, H148 1.08, C101 1.52, C97 1.52", "O161": "H163 0.96, C113 1.45", "H162": "C116 1.07"}, "bader_charges_e": {"C113": 0.44, "C116": -0.04, "O161": -1.15, "H162": 0.09, "sum over the atoms from the gas": -0.46}, "gap_eV": {"r²SCAN+rVV10": 4.18, "HSE06-D3(BJ)": 4.54}, "dipole_e_Å": 0.01}]}, "structures": {"about": "Positions in Å of the reacting groups and the atoms that hold them, with the vacuum along +z. The minima and saddles are r²SCAN+rVV10's. The slab is periodic in its plane, so two bonded atoms may be printed a cell apart.", "the path's start": "C97 6.29 6.40 12.29; C98 6.29 8.74 12.31; C101 8.80 6.40 12.29; C102 8.80 8.74 12.31; C113 7.55 8.38 13.12; C116 7.55 6.75 13.10; H145 7.54 8.81 14.13; H148 7.54 6.30 14.10; O161 8.98 7.90 16.33; H162 8.65 7.52 15.50; H163 8.65 7.31 17.01", "the saddle": "C97 6.29 6.36 12.30; C98 6.29 8.76 12.33; C101 8.80 6.36 12.30; C102 8.80 8.76 12.33; C113 7.55 8.90 13.08; C116 7.55 6.39 13.15; H145 7.57 9.38 14.05; H148 7.55 5.59 13.89; O161 7.91 8.11 15.40; H162 7.55 7.26 13.88; H163 7.51 8.51 16.18", "the path's end": "C97 6.29 6.35 12.30; C98 6.29 8.78 12.35; C101 8.80 6.35 12.30; C102 8.81 8.78 12.35; C113 7.55 8.99 13.21; C116 7.55 6.27 13.15; H145 7.55 10.04 13.38; H148 7.55 5.34 13.70; O161 7.54 8.54 14.60; H162 7.55 6.99 13.96; H163 7.62 9.33 15.13"}, "notes_on_the_results": {"doubts": ["At the saddle none of the step's own bonds is clearly forming or breaking: each is either well beyond a bond's length or little changed by the unstable mode, in which H145 moves most. So it's either a very loose saddle or that of another motion on the way, such as a group's turning. Values that rest on it are this path's, and a better path may lie lower."]}, "run_times": ["search for the step's paths with the learned potential PET-MAD and D3(BJ), 2 runs (163 atoms): 9,784 to 26,950 s each on 16 vCPUs (AMD EPYC).", "starts for a second search with the learned potential PET-MAD and D3(BJ), 2 runs (163 atoms): 518 to 815 s each on 8 vCPUs (AMD EPYC).", "searches for saddles and their ends with a learned potential, and not DFT, 2 runs (163 atoms): 97 to 167 s each on one shared H100.", "single points on a second search's paths with the learned potential PET-MAD and D3(BJ) (163 atoms): 70 s on 4 vCPUs (AMD EPYC).", "search for the lowest product with the learned potential PET-MAD and D3(BJ) (163 atoms): 643 s on 16 vCPUs (Intel Xeon).", "first guesses at the step's saddles with the learned potential PET-MAD and D3(BJ) (163 atoms): 721 s on 16 vCPUs (AMD EPYC).", "relaxations with a learned potential, and not DFT (163 atoms): 63 s on one shared H100.", "checks of the proposed structures with the learned potential PET-MAD and D3(BJ) (163 atoms): 24 s on 8 vCPUs (AMD EPYC).", "single points of a molecule or a capped cluster in HSE06-D3(BJ), ωB97M-V, r²SCAN+rVV10, in a triple-zeta basis, in PySCF, 5 runs (3 to 26 atoms): 12 to 207 s each on 8 vCPUs (AMD EPYC, Intel Xeon).", "CCSD(T) of a molecule or a capped cluster in a triple-zeta basis, with MP2 in a quadruple-zeta one, in PySCF, 4 runs (23 to 26 atoms): 709 to 1,809 s each on 16 vCPUs (AMD EPYC, Intel Xeon).", "CCSD(T) of a molecule or a capped cluster in a triple-zeta basis, with MP2 in a quadruple-zeta one, in PySCF (3 atoms): 6 s on 8 vCPUs (AMD EPYC)."]}